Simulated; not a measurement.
{"series": "The ions of RuOₙF, in the gas", "what_changes": "the number of O ligands, n", "about": "These values are gathered from the members' own records, and the series may have further members that aren't given here. A pair of members is compared in the methods that have both. The methods disagree on it if two put it in opposite orders, each by more than any stated margin, and it's otherwise too close to tell if one is within that margin. Signs are counted likewise. A percentage is null where the mean size is within the margin. Agreement between methods doesn't show that they're right.", "quantities": [{"quantity": "the vertical ionisation energy, in eV", "methods_and_checks": ["Single points in PySCF, in a triple-zeta basis with diffuse functions (quadruple zeta for CCSD(T)), on ωB97X-D3(BJ) structures, with a shared spin–orbit shift and, unless the value is vertical, zero-point energy. A member may never have been made. The check that follows covers only the members that are marked as within it. On 24 measured vertical ionisation energies of transition metals' compounds (d⁰ and d¹⁰ halides and oxides, metallocenes and two carbonyls), ωB97M-V is off by a mean of 0.22 eV (2.3%), which passes the limit of 5% that was set beforehand, as do its trends."], "members": [{"member": "RuF", "note": "The spin–orbit shift, which is only rough for a transition metal's ions, is 0.16 eV for this value.", "ωB97M-V": 8.41, "PBE0-D3(BJ)": 8.33, "r²SCAN-D4": 8.27, "B2GP-PLYP-D3(BJ)": 8.31, "CCSD(T)": 8.23}, {"member": "RuOF", "note": "The methods disagree on the spin of RuOF: the quartet is lower in r²SCAN-D4, by up to 0.03 eV. The relaxed RuOF is taken as the doublet in every method. In the reference determinant of B2GP-PLYP-D3(BJ), RuOF is a mixture of spins (⟨S²⟩ is 0.97, against 0.75 for a pure doublet), which makes B2GP-PLYP-D3(BJ) less sure.", "ωB97M-V": 9.25, "PBE0-D3(BJ)": 9.29, "r²SCAN-D4": 9.25, "B2GP-PLYP-D3(BJ)": 8.88, "CCSD(T)": 9.12}, {"member": "RuO2F", "note": "The double hybrid lies 1.18 eV outside the other functionals' range for this value. Either side may be wrong, as where one determinant describes a species badly. In the reference determinant of B2GP-PLYP-D3(BJ), RuO2F⁺ at the neutral's structure is a mixture of spins (⟨S²⟩ is 2.32, against 2.00 for a pure triplet), which makes B2GP-PLYP-D3(BJ) less sure.", "ωB97M-V": 11.05, "PBE0-D3(BJ)": 10.86, "r²SCAN-D4": 10.57, "B2GP-PLYP-D3(BJ)": 12.23, "CCSD(T)": 10.86}, {"member": "RuO3F", "note": "ωB97M-V is 0.88 eV from CCSD(T) for this value, so the main value is unsure. CCSD(T) is unsure, since its triples move it by 0.94 eV for this value. Its own record has more doubts.", "ωB97M-V": 10.99, "PBE0-D3(BJ)": 10.82, "r²SCAN-D4": 10.3, "B2GP-PLYP-D3(BJ)": 9.21, "CCSD(T)": 10.12}], "agreement": {"margin": 0.05, "all methods": {"on_each_member's_sign": {"agree": 4, "disagree": 0}, "on_each_pair's_order": {"agree": 5, "disagree": 0, "too_close_to_tell": 1}}, "PBE0-D3(BJ) against ωB97M-V": {"on_each_member's_sign": {"agree": 4, "disagree": 0}, "on_each_pair's_order": {"agree": 5, "disagree": 0, "too_close_to_tell": 1}, "mean_difference": -0.1, "mean_absolute_difference_as_percent_of_the_mean_size": 1.2, "mean_absolute_difference_in_changes_between_members_as_percent_of_their_mean_size": 8.1}, "r²SCAN-D4 against ωB97M-V": {"on_each_member's_sign": {"agree": 4, "disagree": 0}, "on_each_pair's_order": {"agree": 6, "disagree": 0}, "mean_difference": -0.328, "mean_absolute_difference_as_percent_of_the_mean_size": 3.3, "mean_absolute_difference_in_changes_between_members_as_percent_of_their_mean_size": 24.9}, "B2GP-PLYP-D3(BJ) against ωB97M-V": {"on_each_member's_sign": {"agree": 4, "disagree": 0}, "on_each_pair's_order": {"agree": 6, "disagree": 0}, "mean_difference": -0.267, "mean_absolute_difference_as_percent_of_the_mean_size": 8.6, "mean_absolute_difference_in_changes_between_members_as_percent_of_their_mean_size": 94.7}, "CCSD(T) against ωB97M-V": {"on_each_member's_sign": {"agree": 4, "disagree": 0}, "on_each_pair's_order": {"agree": 6, "disagree": 0}, "mean_difference": -0.343, "mean_absolute_difference_as_percent_of_the_mean_size": 3.5, "mean_absolute_difference_in_changes_between_members_as_percent_of_their_mean_size": 23.1}}}, {"quantity": "the adiabatic ionisation energy, in eV", "methods_and_checks": ["Single points in PySCF, in a triple-zeta basis with diffuse functions (quadruple zeta for CCSD(T)), on ωB97X-D3(BJ) structures, with a shared spin–orbit shift and, unless the value is vertical, zero-point energy. A member may never have been made. Each ion has the lowest form that any start reached. Other isomers weren't searched for, and may lie lower. The check that follows covers only the members that are marked as within it. On 23 measured adiabatic ionisation energies of transition metals' compounds (small oxides, carbonyls, Cp compounds and three monofluorides), ωB97M-V is off by a mean of 0.22 eV (2.9%), which passes the limit of 5% that was set beforehand, as do its trends."], "members": [{"member": "RuF", "note": "The spin–orbit shift, which is only rough for a transition metal's ions, is 0.16 eV for this value.", "ωB97M-V": 8.32, "PBE0-D3(BJ)": 8.21, "r²SCAN-D4": 8.16, "B2GP-PLYP-D3(BJ)": 8.21, "CCSD(T)": 8.14}, {"member": "RuOF", "note": "The methods disagree on the spin of RuOF: the quartet is lower in r²SCAN-D4, by up to 0.03 eV. The relaxed RuOF is taken as the doublet in every method. In the reference determinant of B2GP-PLYP-D3(BJ), RuOF is a mixture of spins (⟨S²⟩ is 0.97, against 0.75 for a pure doublet), which makes B2GP-PLYP-D3(BJ) less sure.", "ωB97M-V": 9.12, "PBE0-D3(BJ)": 9.16, "r²SCAN-D4": 9.21, "B2GP-PLYP-D3(BJ)": 8.93, "CCSD(T)": 9.13}, {"member": "RuO2F", "note": "The double hybrid lies 1.03 eV outside the other functionals' range for this value. Either side may be wrong, as where one determinant describes a species badly. In CCSD(T) the adiabatic ionisation energy is above the vertical one, by up to 0.17 eV in electronic energy, which a method's own lowest structures and states couldn't give. These are single points on ωB97X-D3(BJ)'s, so at least one of the two values is poor there. Its own record has more doubts.", "ωB97M-V": 10.98, "PBE0-D3(BJ)": 10.8, "r²SCAN-D4": 10.59, "B2GP-PLYP-D3(BJ)": 12.01, "CCSD(T)": 11.03}, {"member": "RuO3F", "note": "ωB97M-V is 0.61 eV from CCSD(T) for this value, so the main value is unsure. CCSD(T) is unsure, since its triples move it by 0.72 eV for this value. Its own record has more doubts.", "ωB97M-V": 10.62, "PBE0-D3(BJ)": 10.46, "r²SCAN-D4": 10.09, "B2GP-PLYP-D3(BJ)": 9.08, "CCSD(T)": 10.01}], "agreement": {"margin": 0.05, "all methods": {"on_each_member's_sign": {"agree": 4, "disagree": 0}, "on_each_pair's_order": {"agree": 6, "disagree": 0}}, "PBE0-D3(BJ) against ωB97M-V": {"on_each_member's_sign": {"agree": 4, "disagree": 0}, "on_each_pair's_order": {"agree": 6, "disagree": 0}, "mean_difference": -0.102, "mean_absolute_difference_as_percent_of_the_mean_size": 1.3, "mean_absolute_difference_in_changes_between_members_as_percent_of_their_mean_size": 7.5}, "r²SCAN-D4 against ωB97M-V": {"on_each_member's_sign": {"agree": 4, "disagree": 0}, "on_each_pair's_order": {"agree": 6, "disagree": 0}, "mean_difference": -0.247, "mean_absolute_difference_as_percent_of_the_mean_size": 3.0, "mean_absolute_difference_in_changes_between_members_as_percent_of_their_mean_size": 22.0}, "B2GP-PLYP-D3(BJ) against ωB97M-V": {"on_each_member's_sign": {"agree": 4, "disagree": 0}, "on_each_pair's_order": {"agree": 6, "disagree": 0}, "mean_difference": -0.202, "mean_absolute_difference_as_percent_of_the_mean_size": 7.4, "mean_absolute_difference_in_changes_between_members_as_percent_of_their_mean_size": 82.2}, "CCSD(T) against ωB97M-V": {"on_each_member's_sign": {"agree": 4, "disagree": 0}, "on_each_pair's_order": {"agree": 6, "disagree": 0}, "mean_difference": -0.182, "mean_absolute_difference_as_percent_of_the_mean_size": 2.2, "mean_absolute_difference_in_changes_between_members_as_percent_of_their_mean_size": 22.9}}}, {"quantity": "the adiabatic electron affinity, in eV", "methods_and_checks": ["Single points in PySCF, in a triple-zeta basis with diffuse functions (quadruple zeta for CCSD(T)), on ωB97X-D3(BJ) structures, with a shared spin–orbit shift and, unless the value is vertical, zero-point energy. A member may never have been made. Each ion has the lowest form that any start reached. Other isomers weren't searched for, and may lie lower. The check that follows covers only the members that are marked as within it. On 36 measured adiabatic electron affinities of transition metals' compounds (mostly oxides and carbonyls, with only two halides), ωB97M-V is off by a mean of 0.20 eV (9.8%), which passes the limit of 12% that was set beforehand, as do its trends."], "members": [{"member": "RuF", "note": "ωB97M-V is 0.44 eV from CCSD(T) for this value, so the main value is unsure. The spin–orbit shift, which is only rough for a transition metal's ions, is 0.16 eV for this value.", "ωB97M-V": 1.13, "PBE0-D3(BJ)": 1.25, "r²SCAN-D4": 1.45, "B2GP-PLYP-D3(BJ)": 1.32, "CCSD(T)": 1.57}, {"member": "RuOF", "note": "The methods disagree on the spin of RuOF⁻: in CCSD(T) the singlet, at the neutral's structure, is 0.15 eV below the relaxed quintet that is given, in electronic energy. The methods disagree on the spin of RuOF: the quartet is lower in r²SCAN-D4, by up to 0.03 eV. The relaxed RuOF is taken as the doublet in every method. The methods disagree on the spin of RuOF⁻: the singlet is lower in ωB97M-V, by up to 0.02 eV. The relaxed RuOF⁻ is taken as the quintet in every method. Its own record has more doubts.", "ωB97M-V": 1.93, "PBE0-D3(BJ)": 2.14, "r²SCAN-D4": 2.15, "B2GP-PLYP-D3(BJ)": 1.88, "CCSD(T)": 1.89}, {"member": "RuO2F", "ωB97M-V": 3.21, "PBE0-D3(BJ)": 3.0, "r²SCAN-D4": 2.76, "B2GP-PLYP-D3(BJ)": 2.9, "CCSD(T)": 3.07}, {"member": "RuO3F", "note": "ωB97M-V is 0.36 eV from CCSD(T) for this value, so the main value is unsure.", "ωB97M-V": 3.7, "PBE0-D3(BJ)": 3.54, "r²SCAN-D4": 3.26, "B2GP-PLYP-D3(BJ)": 3.49, "CCSD(T)": 3.35}], "agreement": {"margin": 0.05, "all methods": {"on_each_member's_sign": {"agree": 4, "disagree": 0}, "on_each_pair's_order": {"agree": 6, "disagree": 0}}, "PBE0-D3(BJ) against ωB97M-V": {"on_each_member's_sign": {"agree": 4, "disagree": 0}, "on_each_pair's_order": {"agree": 6, "disagree": 0}, "mean_difference": -0.01, "mean_absolute_difference_as_percent_of_the_mean_size": 7.0, "mean_absolute_difference_in_changes_between_members_as_percent_of_their_mean_size": 17.1}, "r²SCAN-D4 against ωB97M-V": {"on_each_member's_sign": {"agree": 4, "disagree": 0}, "on_each_pair's_order": {"agree": 6, "disagree": 0}, "mean_difference": -0.0875, "mean_absolute_difference_as_percent_of_the_mean_size": 14.3, "mean_absolute_difference_in_changes_between_members_as_percent_of_their_mean_size": 33.0}, "B2GP-PLYP-D3(BJ) against ωB97M-V": {"on_each_member's_sign": {"agree": 4, "disagree": 0}, "on_each_pair's_order": {"agree": 6, "disagree": 0}, "mean_difference": -0.095, "mean_absolute_difference_as_percent_of_the_mean_size": 7.6, "mean_absolute_difference_in_changes_between_members_as_percent_of_their_mean_size": 18.5}, "CCSD(T) against ωB97M-V": {"on_each_member's_sign": {"agree": 4, "disagree": 0}, "on_each_pair's_order": {"agree": 6, "disagree": 0}, "mean_difference": -0.0225, "mean_absolute_difference_as_percent_of_the_mean_size": 9.7, "mean_absolute_difference_in_changes_between_members_as_percent_of_their_mean_size": 27.5}}}, {"quantity": "the peak of the total cross section for ionisation by electrons, in Å²", "methods_and_checks": ["The binary-encounter-Bethe (BEB) model, on PySCF's Hartree–Fock orbitals with its threshold moved to DFT's ionisation energy, or on G₀W₀'s levels from ωB97X-D3(BJ). Both have core potentials beyond Ne. On 1 measured peak cross section of a transition metal's compound, BEB on Hartree–Fock's levels is off by 0.30 Å² (2.0%), but that is too few to judge."], "members": [{"member": "RuF", "BEB on Hartree–Fock's levels": 7.08, "BEB on G₀W₀'s levels": 8.51}, {"member": "RuOF", "note": "Hartree–Fock settled in another electronic state than DFT's, so the sum on its levels is rougher than usual. The methods disagree on the spin of RuOF: the quartet is lower in r²SCAN-D4, by up to 0.03 eV. The relaxed RuOF is taken as the doublet in every method. Its own record has more doubts.", "BEB on Hartree–Fock's levels": 6.94, "BEB on G₀W₀'s levels": 8.32}, {"member": "RuO2F", "note": "Hartree–Fock settled in another electronic state than DFT's, so the sum on its levels is rougher than usual.", "BEB on Hartree–Fock's levels": 7.28, "BEB on G₀W₀'s levels": 8.71}, {"member": "RuO3F", "BEB on Hartree–Fock's levels": 8.14, "BEB on G₀W₀'s levels": 9.87}], "agreement": {"BEB on G₀W₀'s levels against BEB on Hartree–Fock's levels": {"on_each_member's_sign": {"agree": 4, "disagree": 0}, "on_each_pair's_order": {"agree": 6, "disagree": 0}, "mean_difference": 1.49, "mean_absolute_difference_as_percent_of_the_mean_size": 20.3, "mean_absolute_difference_in_changes_between_members_as_percent_of_their_mean_size": 27.6}}}, {"quantity": "the mean static electronic polarisability, in Å³", "methods_and_checks": ["ωB97M-V without its VV10 term, in PySCF, with all electrons in x2c-TZVPPall and diffuse functions. The polarisability is the electronic part alone, from the dipole in small static fields. The check that follows covers only the members that are marked as within it. On 16 measured polarisabilities (of hydrides, halides, three metallocenes and OsO4), ωB97M-V is off by a mean of 0.31 Å³ (3.6%), which passes the limit of 6% that was set beforehand, as do its trends."], "members": [{"member": "RuF", "ωB97M-V": 4.97}, {"member": "RuOF", "note": "The methods disagree on the spin of RuOF: the quartet is lower in r²SCAN-D4, by up to 0.03 eV. The relaxed RuOF is taken as the doublet in every method. In the reference determinant of B2GP-PLYP-D3(BJ), RuOF is a mixture of spins (⟨S²⟩ is 0.97, against 0.75 for a pure doublet), which makes B2GP-PLYP-D3(BJ) less sure.", "ωB97M-V": 5.83}, {"member": "RuO2F", "ωB97M-V": 6.12}, {"member": "RuO3F", "ωB97M-V": 7.03}]}]}